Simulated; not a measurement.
{"formula": "NbPd5Al", "space_group": "P4/mmm", "property": "optical response and colour of a metal", "method": {"name": "r²SCAN", "program": "dft", "known_error": "In our tests on 21 metals, its reflectance near 633 nm missed the measured one by 4 percentage points in the median, but by 19 to 28 in copper, TiN and AuAl₂, and in an earlier test by 38 in VN."}, "notes": ["The spectrum is that of independent particles, without local fields or spin–orbit coupling. The free electrons' damping isn't calculated, but taken as 0.1 eV. The transitions between bands are smeared by 0.1 eV, and their lifetimes, which would smooth peaks and dips, are left out.", "A reflectance is a flat surface's at normal incidence, and the colour is that of its mirror reflection in daylight. They and ε are means over polarisations. The film is free-standing and has that mean ε, and the sunlight is AM1.5G. The sphere is far smaller than the wavelength, and a value for a range is a mean over photon energy. The dip is the lowest clear local minimum from 390 to 750 nm, and its place is only rough.", "These are the figures of the magnetic order that is given, and can change much with that order. The plasma energy and colour can be far off if the moments are false.", "The lowest plasmon is taken as the first energy at which ε₁ rises through zero with an ε₂ under 2, or under 5 if that zero is sharp. The strongest peak of energy loss can lie far higher. Over 8 eV ε₁ often grazes zero, so the plasmon can be many eV wide, and another zero could have counted. Its energy hasn't been tested against measurement."], "caution": "The crystal's structure or ground state is in some doubt; see the notes after the results.", "structure": {"cell": {"a": 3.981, "c": 6.878}, "sites": [["Nb", "1a", 0, 0, 0], ["Pd", "1c", 0.5, 0.5, 0], ["Pd", "4i", 0, 0.5, 0.2801], ["Al", "1d", 0.5, 0.5, 0.5]], "relaxed_in": "r²SCAN", "starting_structure": "a calculated one from the Alexandria database"}, "values": {"unscreened_plasma_energy_of_free_electrons_eV": 3.09, "least_unscreened_plasma_energy_over_polarisations_eV": 1.64, "polarisation_of_plasmon_and_onset": "across c", "lowest_plasmon_eV": 9.48, "interband_onset_eV": null, "reflectance_percent": {"450 nm": 62, "550 nm": 65, "633 nm": 58, "650 nm": 58}, "permittivity_at_633_nm": {"ε1": 19, "ε2": 37}, "dip_in_reflectance": {"wavelength_nm": 460, "reflectance_percent": 61}, "interband_ε2": {"0.5 eV": 24, "0.75 eV": 26, "1 eV": 31, "1.25 eV": 24, "1.5 eV": 23, "2 eV": 37, "3 eV": 24, "5 eV": 6.4}, "colour_CIELAB": {"L*": 84, "a*": -5, "b*": 1, "C*": 5}, "sunlight_absorbed_by_an_opaque_piece_percent": 41, "daylight_through_a_10_nm_film_percent": 9, "width_of_hyperbolic_range_eV": 0.0, "absorption_of_a_small_sphere_in_water_um2_per_um3": {"400 to 700 nm": 7.7, "700 to 1350 nm": 3.0}, "mean_interband_ε2_from_800_to_2500_nm": 26}, "ground_state": {"method": "r²SCAN", "program": "dft", "energy_above_hull_meV_per_atom": 57, "magnetic_order": "ferromagnetic", "kind_of_order_is_decided_in_this_method": false}, "notes_on_the_results": {"notes": ["The free electrons' plasma energy is 3.09 eV (3.6 across c and 1.6 along c). The plasmon is given for light polarised across c, where the crystal conducts best. That polarisation's ε₁ first rises through zero at 0.47 eV, but with an ε₂ of 45 that is too damped to count as a plasmon. The lowest zero that is sharp, or has little loss, is the plasmon at 9.48 eV.", "Up to 8 eV, the mean ε₂ of the transitions between bands has local peaks of 31 at 1.0 eV and 47 at 2.2 eV. For light polarised across c, the ε₂ of the transitions between bands is already over 1 at 0.3 eV, the lowest energy that is looked at, so no onset is given. A clear window, in which it stays under 1 just above the plasmon, is looked for only where the plasmon lies under 5 eV.", "At 633 nm, depending on the polarisation, it reflects 56% across c and 64% along c, a contrast of 8 points.", "The absorption of a small sphere of it in water has no strong, clear peak between 0.5 and 5 eV, but rises to 84 μm² per μm³ by 5 eV. The sphere's plasmon needs ε₁ near −3.5 and a small ε₂.", "From 0.3 eV, the lowest energy that is looked at, to 0.46 eV, ε₁ is negative for one polarisation and positive for another. But to count as hyperbolic it has to be larger in size than ε₂ in both, and no such range is 0.05 eV wide. Within that stretch it comes nearest at 0.31 eV, where ε is −59 + 56i across c and 11 + 9.2i along c.", "The remaining notes are on the crystal's structure and ground state.", "The magnetic order is undecided, since the lowest states are too close to rank with confidence. DFT often gives a metal weak moments that the real one lacks, so this one's may not be real."]}, "run_times": {"this_property": ["r²SCAN single point with independent-particle optics (7 atoms, 784 k-points, 196-point k-mesh for the optics, 118 bands, k·p interpolation between the k-points, spin-polarised): 2.3 min on 4 vCPUs (AMD EPYC)."]}}